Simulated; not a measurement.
{"formula": "C10H10N12NiO2", "space_group": "P2_1/c", "property": "Bader charges", "method": {"name": "r²SCAN+rVV10, with Bader's analysis of the density", "program": "our DFT code", "known_error": "In our tests on over 100 crystals, our DFT code's and VASP's mean charges of an element differed by 0.01 e in the median, and by about 0.3 e at most, in perchlorates, where our DFT code's match a calculation with all the electrons."}, "notes": ["Sites are numbered by element in the order of the structure's list, and are given only where an element's atoms differ by 0.05 e or more.", "A Bader charge is not an oxidation state: in a salt it's usually smaller, and in an alloy it also counts how the atoms share the space.", "Our own script averages the atoms' charges, and gives any maximum of the density on a bond between two like atoms of a non-metal or metalloid to those atoms.", "The remaining notes are on the crystal's structure and ground state.", "Without a U, the gap in r²SCAN+rVV10 of a compound with moments on an open d shell can be several times too narrow.", "r²SCAN+rVV10 can choose the wrong magnetic order, or give one to a crystal that really has none."], "caution": "The crystal's structure or ground state is in some doubt; see the notes after the results.", "structure": {"cell": {"a": 6.112, "b": 11.122, "c": 10.392, "beta": 108.89}, "sites": [["Ni", "2a", 0, 0, 0], ["C", "4e", 0.0423, 0.2475, 0.5691], ["C", "4e", 0.1122, 0.1277, 0.5833], ["C", "4e", 0.1233, 0.7023, 0.3733], ["C", "4e", 0.2783, 0.2168, 0.9421], ["C", "4e", 0.3464, 0.1629, 0.4566], ["O", "4e", 0.2469, 0.5248, 0.6869], ["N", "4e", 0.1272, 0.1744, -0.0013], ["N", "4e", 0.1913, 0.5881, 0.3971], ["N", "4e", 0.2237, 0.7453, 0.7916], ["N", "4e", 0.2642, 0.0854, 0.5278], ["N", "4e", 0.337, 0.5701, 0.3272], ["N", "4e", 0.356, 0.6699, 0.2641], ["H", "4e", 0.0413, 0.0657, 0.6401], ["H", "4e", 0.2447, 0.6054, 0.7279], ["H", "4e", 0.3467, 0.1537, 0.8852], ["H", "4e", 0.4038, 0.5093, 0.6856], ["H", "4e", 0.4689, 0.1293, 0.4098]], "relaxed_in": "r²SCAN+rVV10", "starting_structure": "a measured one from the Crystallography Open Database"}, "values": {"mean_charges_e": {"Ni": 1.3, "C": 0.67, "O": -1.25, "N": -0.73, "H": 0.32}, "charges_of_unlike_sites_e": {"C1": 0.55, "C2": 0.62, "C3": 1.05, "C4": 0.54, "C5": 0.58, "N1": -1.29, "N2": -0.77, "N3": -0.76, "N4": -1.25, "N5": -0.17, "N6": -0.12, "H1": 0.11, "H2": 0.64, "H3": 0.11, "H4": 0.62, "H5": 0.15}, "mean_basin_volumes_Å3": {"Ni": 9.0, "C": 8.8, "O": 17.3, "N": 13.4, "H": 4.2}}, "ground_state": {"method": "r²SCAN+rVV10", "program": "our DFT code", "energy_above_hull_meV_per_atom": 238, "magnetic_order": "ferromagnetic", "kind_of_order_is_decided_in_this_method": false}, "notes_on_the_results": {"notes": ["The remaining notes are on the crystal's structure and ground state.", "Its volume ends 6% smaller than in the measured structure from which it began. The calculation leaves out thermal and zero-point expansion.", "The magnetic order is undecided, since the lowest states are too close to rank with confidence."]}, "run_times": {"this_property": ["Our DFT code, r²SCAN+rVV10 single point with Bader charges (70 atoms, 60 k-points, spin-polarised): 3.0 min on 16 vCPUs (Intel Xeon)."]}}